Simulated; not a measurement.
{"formula": "La5Co2Al3", "space_group": "Cmcm", "property": "orbital make-up of the electronic states", "method": {"name": "r²SCAN, with Löwdin's projections of the states", "program": "our DFT code", "known_error": "In our tests on 61 crystals, our DFT code and VASP agreed within 0.05 eV on a centre and 1 point on a share nine times in ten, but another choice of orbitals often changes a share by 10 to 60% of itself, and typically moves a centre by 0.1 eV, or by 0.3 for an early metal's d and 0.7 for a metal's p."}, "notes": ["Our DFT code projects the states on free atoms' orbitals, made orthogonal by Löwdin's method, and our own script averages over energy, so counts and shares are approximate.", "A shell's centre is the mean energy of the middle 80% of its filled states, over all its element's atoms, and its marks are the means around their 10% and 90% points. Its count includes its share of the bonds, so a formally empty shell has one too.", "Energies are from the Fermi level, and states are counted down to −12 eV, or −17 for La 5d and Al 3p. A shell may have gaps between its marks, so its centre is a mean and needn't be a level. Weight in a distant band can pull a mark far out, and the centre too.", "Densities of states are of both spins, and are converged to about 5%, except beside narrow peaks and in dips. Those at the Fermi level are averaged over about 0.1 eV, so beside a steep edge they take in its tail.", "The rest of the states lies in shells that aren't named, such as most elements' outer s, or in no orbital, as between the atoms. Most metals' empty p shells aren't projected on, so their neighbours' counts and shares take in part of that weight.", "The d shell of La is wide enough to take in part of the neighbours' states, so its weight in the filled states and at the Fermi level can be too high.", "The f shell of La is empty in the free atom, so its count is mixed in from other states, and its weight in the filled states and at the Fermi level depends much on the projection.", "The remaining notes are on the crystal's structure and ground state.", "r²SCAN puts the magnetic metals Cr, Fe and Co too low in energy beside many of their compounds, so one that has been made can seem unstable, most of all where that element is among its competing phases."], "structure": {"cell": {"a": 14.184, "b": 6.75, "c": 10.645}, "sites": [["La", "4c", 0, 0.0887, 0.25], ["La", "8e", 0.38, 0, 0], ["La", "8g", 0.2144, 0.7647, 0.25], ["Co", "8f", 0, 0.172, 0.5642], ["Al", "4c", 0, 0.6151, 0.25], ["Al", "8e", 0.1457, 0, 0]], "relaxed_in": "r²SCAN", "starting_structure": "a guess, made by putting other elements into another crystal's structure, and relaxing or resizing it with learned potentials"}, "values": {"filled_shells": {"La 5d": {"electrons_per_atom": 2.3, "centre_eV": -1.66, "lower_mark_eV": -4.4, "upper_mark_eV": -0.4}, "La 4f": {"electrons_per_atom": 0.2, "centre_eV": -1.13, "lower_mark_eV": -2.9, "upper_mark_eV": -0.2}, "Co 3d": {"electrons_per_atom": 8.0, "centre_eV": -1.53, "lower_mark_eV": -2.5, "upper_mark_eV": -0.7}, "Al 3p": {"electrons_per_atom": 2.1, "centre_eV": -1.69, "lower_mark_eV": -3.3, "upper_mark_eV": -0.3}}, "states_at_the_fermi_level_per_eV_per_atom": 0.89, "mean_states_per_eV_per_atom_in_ranges_from_the_fermi_level": {"−1.5 to 0 eV": 1.24, "−0.3 to 0 eV": 0.82, "0 to 0.3 eV": 0.93, "0 to 1.5 eV": 0.99}, "shares_at_the_fermi_level_percent": {"La 5d": 46, "Al 3p": 20, "Co 3d": 20, "La 4f": 6, "the rest": 8}, "states_at_the_fermi_level_per_eV_per_atom_of_its_element": {"La 5d": 0.81, "La 4f": 0.11, "Co 3d": 0.87, "Al 3p": 0.6}}, "ground_state": {"method": "r²SCAN", "program": "our DFT code", "energy_above_hull_meV_per_atom": 38, "magnetic_order": "none"}, "notes_on_the_results": {"notes": ["Within 1.5 eV of the Fermi level the density of states, per eV and atom and averaged over about 0.1 eV, is highest (1.95) at −1.30 eV. It stays above half of that from −2.43 to −0.63 eV, which reaches beyond those 1.5 eV. Within 1.5 eV of the Fermi level it is lowest (0.72) at +0.30 eV."]}, "run_times": {"this_property": ["Our DFT code, r²SCAN single point with density of states (20 atoms, 144 k-points, 847-point k-mesh for the density of states): 1.8 min on 16 vCPUs (AMD EPYC)."]}}